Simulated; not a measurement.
{"formula": "GeSb4Se7", "space_group": "P-3m1", "property": "point defect", "of": {"defect": "Se vacancy", "site": ["Se", "2d", "1/3", "2/3", 0.6521]}, "method": {"name": "r²SCAN+rVV10 supercell at one k-point, searched from several starting structures in PBEsol, corrected for its size, and set against HSE06's band edges", "program": "VASP 6.6.1, with our DFT code for the band edges and the permittivity, and pydefect 0.10.1 for the correction", "known_error": "Seven anion vacancies' levels were 0.6 eV from measured ones on average; formation energies were 0.5 eV off for Schottky and Frenkel pairs, nearly all in halides, and a like calculation of neutral oxygen vacancies was 0.8 eV off."}, "notes": ["The remaining notes are on the crystal's structure and ground state.", "The ground state's two gaps alone don't show whether spin–orbit coupling has inverted the bands."], "caution": "Some of these results are doubtful; see the notes after them.", "values": {"host_band_gap_eV": 0.39, "stable_charges": [2, 0], "further_charges_may_be_stable": true, "transition_levels": [{"charges": "+2/0", "above_valence_band_eV": 0.25, "below_conduction_band_eV": 0.14}], "formation_energy_with_fermi_level_at_valence_band_top_eV": {"+2": 0.62, "0": 1.12}, "formation_energy_with_fermi_level_in_mid_gap_eV": 1.0, "growth_for_these_energies": {"favours_the_defect": "most", "chemical_potentials_from_elements_at_0_K_eV": {"Se": -0.48}, "in_equilibrium_with": ["the phases into which the crystal would decompose, in its place", "elemental Sb", "solid GeSe from Alexandria"]}, "opposite_growth": {"chemical_potentials_from_elements_at_0_K_eV": {"Se": -0.42}, "in_equilibrium_with": ["the phases into which the crystal would decompose, in its place", "solid Sb₂Se₃ from the Materials Project", "solid GeSe₂ from the Materials Project"], "adds_to_formation_energy_eV": 0.06}}, "structure": {"cell": {"a": 4.017, "c": 22.573}, "sites": [["Ge", "1a", 0, 0, 0], ["Sb", "2d", "1/3", "2/3", 0.1544], ["Sb", "2d", "1/3", "2/3", 0.4166], ["Se", "1b", 0, 0, 0.5], ["Se", "2c", 0, 0, 0.2228], ["Se", "2d", "1/3", "2/3", 0.6521], ["Se", "2d", "1/3", "2/3", 0.9298]], "relaxed_in": "r²SCAN+rVV10", "starting_structure": "a calculated one from the Alexandria database"}, "ground_state": {"method": "r²SCAN+rVV10", "program": "our DFT code", "energy_above_hull_meV_per_atom": 25, "magnetic_order": "none"}, "notes_on_the_results": {"notes": ["Charges from +2 to 0 were calculated, in a supercell of 84 atoms whose images lie 10.6 Å apart. There, at one mean-value k-point, away from Γ, VASP relaxed nine defect structures with PBEsol, and then, with r²SCAN+rVV10, the best at each charge that the defect held. A relaxation stops, often at its first step in the second functional, once it is predicted to gain under 4 meV more in the first or 8 meV in the second, and that gain is counted. One that runs out of steps may have up to 50 meV left. The size correction (after Kumagai and Oba) uses a static permittivity taken as 19 to over 200 by axis. In our DFT code's perturbation theory with r²SCAN a polar vibration is too near zero in frequency to fix the permittivity, and that vibration is taken as real and very soft. That functional gives this crystal a direct gap of only 0.25 eV, so the permittivity is a rough one, from a coarse k-mesh that avoids the points of high symmetry. Of three sites it is on the one that is lowest at a charge of +2, by 0.06 and 0.16 eV in PBEsol. Its other charges were started only there, and on another site its levels may differ. Of the four sites that Se has, only three were calculated.", "Aligned by the mean electrostatic potential, HSE06's valence-band top lies 0.08 eV below r²SCAN+rVV10's, and its conduction-band bottom 0.07 eV above r²SCAN+rVV10's, whose gap is 0.23 eV with the supercell's settings. These values leave out spin–orbit coupling, which narrows the ground state's gap by 0.10 eV. Unless it is said below, a deep level stays put while those edges move, so its depth changes by that edge's shift.", "The level (+2/0) is where those two charges cross, but the charge +1 may be stable between them, since not every starting structure settled in the search for a distortion that traps its electron. The charge of 0 may not be stable at all, since the state at a charge of +1 may lie lower.", "At a charge of +2, its 3 nearest Sb (at first 2.79 Å away) move about 0.1 Å outwards. At a charge of 0, its 3 nearest Sb (at first 2.79 Å away) move about 0.1 Å inwards.", "These energies put the crystal 25 meV per atom above its competing phases of other formulas, which is within the functional's error, so it is taken as level with them, which narrows the chemical potentials' range or fixes them.", "No run was made at a negative charge, since the search stops where PBEsol shows no level of the defect's own for more electrons, so such a state isn't ruled out. Not every starting structure settled in the search for a distortion that traps an electron at a charge of +2, so a lower state at a charge of +1 may have been missed.", "These further numbers aren't settled. With a calculated band mass of 0.19 free-electron masses, a hydrogen-like model would bind the electron at a charge of +1 by under 0.01 eV.", "The remaining notes are on the crystal's structure and ground state.", "In r²SCAN+rVV10, a gap as narrow as this crystal's is often half the real one, or less."]}, "run_times": {"this_property": ["Our DFT code, r²SCAN single point, 2 runs (12 atoms): 6 s (36 k-points) and 10 s (162 k-points) on 4 vCPUs (AMD EPYC).", "Our DFT code, r²SCAN single point with band energies (12 atoms, 144 k-points, bands at 71 k-points): 12 s on 16 vCPUs (AMD EPYC).", "Our DFT code, r²SCAN single point with band energies, 3 runs (12 atoms): from 10 s (144 k-points, bands at 3 k-points) to 12 s (98 k-points, bands at 4 k-points) on 4 vCPUs (AMD EPYC), summing to 34 s.", "Our DFT code, HSE06 single point with band energies, 3 runs (12 atoms, 98 k-points): from 2.8 min (bands at 4 k-points) to 3.8 min (bands at 5 k-points) on 16 vCPUs (AMD EPYC), summing to 10 min.", "Our DFT code, r²SCAN DFPT permittivity and Born charges with their ground state (12 atoms, 36 k-points): 2.8 min on 16 vCPUs (AMD EPYC).", "Our DFT code, r²SCAN DFPT Γ-point phonons with their ground state (12 atoms, 36 k-points): 11 min on 16 vCPUs (AMD EPYC).", "pydefect, finite-size charge corrections, 7 runs: 4 to 5 s each on 4 vCPUs (AMD EPYC), summing to 32 s.", "Its runs, timed or not, include those on the perfect crystal, and any on an element, but not those behind its hull of competing phases."]}}